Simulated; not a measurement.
{"material": "amorphous SiO₂/largely crystalline HfO₂ with an oxide layer of 75% Sr and 25% Ho", "family": "dipole layers between amorphous silica and largely crystalline hafnia", "design": {"dopant": "Sr", "codopant": "Ho", "share": 25}, "added_cations_1e14_per_cm2": {"Ho": 1.81, "Sr": 5.44}, "method": "Learned potentials made this structure. NEP89 quenched the two films, and PET-MAD relaxed them, and then, with every mass set to 25 u, melted the middle of the stack at 5000 K, held it at 3200 K for 4.5 ps, cooled it to 1400 K in 9 ps and then to 100 K, and relaxed it. r²SCAN in our DFT code at 500 eV (PAW, Γ point, dipole correction) then relaxed it for up to 12 steps, towards 0.12 eV/Å. Atoms tagged 0 stayed where the potentials put them, and those tagged 2 moved as one body. The undoped stacks' and crystalline oxides' values were calculated beforehand in our DFT code, with the same PAW files. A threshold shift is the vacuum step of a blank, which is the same stack with a layer of HfO₂, less this stack's. The learned potential is poor for open 4f shells, so it melted Y in place of Ho, and only the DFT relaxation tells the two apart. There Ho is trivalent, with its 4f electrons held in the core, so their levels are left out of the gap.", "check_against_measurements": "This method missed its check: for six elements, differences between mean shifts were 0.32 V off, where 0.25 was allowed and predicting no change gives 0.44. That supports a large change's direction, and not its size. The other quantities are unchecked. No measured shift was compared for Ho. Measured with Sr alone, in other stacks: the most negative of five caps of unknown dose (Kirsch et al., Applied Physics Letters, 2008), whose shifts were 0.25 to 0.6 V in size (Sivasubramani et al., VLSI Symposium 2007).", "limits": "There is no silicon channel, gate metal or fixed charge, and the layer was put at the interface by hand. The potentials have no explicit long-range electrostatics. PET-MAD's energies favour large dipoles more than r²SCAN's do, so it probably exaggerates differences between layers. The slab's free faces can set its gap. The melt's height is fixed by an assumed volume for each oxide, which the added thickness mostly repeats.", "note": "This is one small glass. Its step scatters from glass to glass by 0.6 to 1.2 V, depending on the layer, so only the mean of many is a prediction. A state's shares are as our DFT code divides it among the atoms, and another division would give other shares.", "caution": "Some of these results are doubtful; see the notes after them.", "zero_of_the_shifts": "The blank only adds HfO₂ to HfO₂, which should shift nothing, yet its vacuum step lies 0.26 ± 0.05 V from that of the stack with no layer, for an unknown cause. So the zero of these shifts is unsure by about that much, and those from the blank were mostly more negative than the measured ones.", "threshold_shift_of_all_cells_V": {"mean": -0.954, "standard_error": 0.081, "cells": 128, "mean_from_the_stack_with_no_layer": -0.689}, "r2SCAN": {"vacuum_step_hafnia_less_silica_eV": -0.442, "slab_gap_eV": 4.232, "highest_filled_state_shares": {"O": 0.94, "Si": 0.02, "Hf": 0.03, "Sr": 0.01, "Ho": 0.0}, "lowest_empty_state_shares": {"O": 0.65, "Si": 0.08, "Hf": 0.13, "Sr": 0.13, "Ho": 0.01}, "threshold_shift_V": -1.399, "largest_force_left_eV_per_angstrom": 0.068, "dopants": {"Ho": {"effective_coordination_number": 5.77, "oxygen_bond_angstrom": 2.249, "share_of_its_oxygens_on_Si": 0.5, "share_of_its_oxygens_on_Hf": 0.5}, "Sr": {"effective_coordination_number": 4.93, "oxygen_bond_angstrom": 2.508, "share_of_its_oxygens_on_Si": 0.71, "share_of_its_oxygens_on_Hf": 0.46}}, "Si_O_Si_bridges": 40, "oxygens_on_one_Si": 16, "O_O_bonds": 0}, "structure_from_the_learned_potentials": {"cell_angstrom": [10.5, 10.5, 29.0], "elements": "O Si O Si O O Si Si O Si O Si O O O O Si O O O O Si Si O O O Si O O O O O Si O O O O Si O O O O Si O O Si Si Si O O O Si O O Si O O O O O O Si Si O O O O O Si Si Si Si O Hf O O Hf O O O Hf Hf O O O Hf O Hf O Hf O O Hf O O O O Hf O O O O O Hf Hf O O Hf Hf O O Hf Hf O Hf O O Hf O O O O O O O O Hf O Hf O Hf O O O O O O Hf O O O Hf Hf Hf O O Sr O Sr Sr O O Ho Sr Sr Ho O O Sr O O", "tags": "00111000011111000101011110011001010101110110101111110011011000000000001111222222211212111121222212111111212122222222212111122221112212121111211111111111111111111", "positions_angstrom": [[10.264, 2.8, 5.299], [2.263, 7.018, 6.843], [7.205, 7.395, 11.866], [6.072, 3.31, 16.52], [3.173, 6.729, 11.154], [3.798, 2.827, 8.088], [10.419, 5.594, 7.339], [8.931, 3.667, 5.808], [3.517, 6.931, 5.84], [6.568, 7.977, 13.231], [3.482, 3.253, 10.708], [4.304, 2.42, 9.587], [1.119, 4.327, 13.255], [6.281, 10.151, 10.692], [2.628, 7.058, 8.424], [5.298, 7.05, 7.664], [6.586, 6.3, 8.256], [9.198, 3.688, 14.244], [7.691, 7.498, 8.321], [8.939, 6.327, 10.339], [1.378, 5.684, 6.66], [9.557, 1.534, 11.034], [6.8, 0.327, 12.065], [7.38, 4.715, 11.937], [0.217, 0.444, 10.685], [4.754, 1.205, 6.147], [3.985, 2.627, 6.484], [4.016, 0.801, 9.764], [10.234, 2.759, 11.841], [5.816, 10.239, 8.117], [1.142, 0.468, 5.929], [5.853, 1.478, 12.662], [9.658, 3.0, 8.369], [5.841, 2.718, 9.898], [2.437, 2.69, 5.935], [2.916, 1.83, 15.21], [10.167, 6.987, 8.115], [7.483, 6.01, 11.06], [0.494, 1.804, 14.113], [8.328, 0.859, 11.825], [7.506, 3.908, 5.021], [4.272, 8.718, 9.788], [5.101, 10.117, 9.602], [3.308, 9.922, 7.239], [9.095, 2.302, 9.678], [5.055, 7.336, 6.077], [0.498, 9.62, 9.806], [9.06, 7.464, 9.179], [6.399, 5.853, 9.804], [4.688, 4.192, 16.43], [9.55, 8.875, 9.759], [3.811, 6.6, 12.734], [1.452, 8.335, 6.335], [1.031, 9.946, 8.336], [2.957, 7.806, 9.894], [0.674, 0.486, 16.27], [5.306, 8.948, 5.853], [2.69, 6.88, 13.914], [6.765, 9.631, 13.22], [5.923, 6.235, 5.211], [10.247, 4.506, 8.521], [1.723, 9.815, 6.914], [6.281, 4.722, 5.783], [6.855, 5.044, 7.272], [4.933, 3.802, 5.855], [8.547, 2.899, 7.19], [9.44, 5.187, 6.118], [0.447, 2.175, 7.784], [0.943, 2.064, 6.214], [4.836, 10.209, 6.812], [1.583, 0.955, 15.02], [10.468, 3.22, 13.423], [9.35, 5.481, 18.311], [2.368, 8.375, 15.217], [0.631, 6.462, 23.915], [0.626, 8.903, 23.977], [9.38, 2.515, 23.554], [2.377, 6.511, 21.956], [4.126, 6.46, 23.914], [2.378, 1.263, 21.972], [2.377, 7.757, 23.546], [4.09, 4.1, 18.64], [0.874, 7.951, 16.284], [9.377, 9.236, 22.164], [7.625, 7.93, 20.205], [5.88, 2.515, 23.554], [5.906, 0.167, 18.278], [5.893, 1.499, 19.87], [5.868, 5.438, 18.463], [2.306, 6.629, 19.88], [5.874, 6.515, 21.956], [2.457, 2.892, 18.256], [0.63, 5.098, 22.438], [2.378, 3.981, 22.157], [7.629, 8.904, 23.979], [0.628, 3.66, 23.973], [7.59, 0.124, 20.357], [9.378, 7.759, 23.547], [7.599, 2.66, 20.096], [3.961, 7.852, 19.648], [0.781, 7.849, 19.537], [0.627, 5.368, 20.262], [4.179, 2.606, 20.034], [9.434, 6.865, 19.763], [4.128, 10.35, 22.455], [0.662, 2.609, 19.953], [9.381, 6.511, 21.96], [0.68, 4.076, 18.413], [7.629, 10.351, 22.457], [5.88, 3.986, 22.159], [7.629, 1.218, 23.932], [2.378, 2.513, 23.555], [0.628, 10.35, 22.455], [9.382, 3.981, 22.155], [7.631, 5.098, 22.436], [0.631, 1.216, 23.931], [4.126, 8.902, 23.975], [9.416, 1.513, 19.839], [4.129, 1.216, 23.93], [2.491, 5.451, 18.255], [4.115, 5.351, 20.327], [3.927, 8.714, 16.425], [9.337, 2.952, 18.296], [5.879, 9.24, 22.167], [7.632, 3.66, 23.969], [5.879, 1.267, 21.972], [5.877, 7.758, 23.546], [5.944, 2.895, 18.16], [7.603, 9.367, 18.752], [6.026, 8.129, 18.204], [4.128, 5.097, 22.438], [2.377, 9.236, 22.164], [7.648, 5.435, 20.318], [9.379, 1.262, 21.974], [9.084, 8.162, 18.151], [7.626, 6.463, 23.91], [4.223, 0.07, 20.288], [2.344, 1.403, 19.779], [0.537, 4.157, 16.471], [7.384, 4.313, 16.586], [4.127, 3.658, 23.971], [7.724, 4.193, 18.719], [4.269, 9.445, 18.444], [5.879, 6.812, 19.879], [9.048, 0.296, 18.21], [6.38, 2.049, 15.629], [5.617, 6.64, 16.288], [4.917, 7.775, 13.065], [1.551, 4.503, 10.937], [2.571, 4.205, 15.161], [2.522, 10.427, 18.336], [2.164, 10.081, 14.273], [0.419, 9.496, 17.941], [9.378, 5.719, 15.661], [4.861, 0.501, 14.721], [5.581, 3.542, 11.858], [1.634, 8.62, 10.407], [7.109, 7.352, 14.593], [9.118, 2.005, 16.009], [4.329, 5.107, 12.936], [0.566, 0.142, 20.223]]}, "structure_after_r2SCAN": {"cell_angstrom": [10.5, 10.5, 29.0], "elements": "O Si O Si O O Si Si O Si O Si O O O O Si O O O O Si Si O O O Si O O O O O Si O O O O Si O O O O Si O O Si Si Si O O O Si O O Si O O O O O O Si Si O O O O O Si Si Si Si O Hf O O Hf O O O Hf Hf O O O Hf O Hf O Hf O O Hf O O O O Hf O O O O O Hf Hf O O Hf Hf O O Hf Hf O Hf O O Hf O O O O O O O O Hf O Hf O Hf O O O O O O Hf O O O Hf Hf Hf O O Sr O Sr Sr O O Ho Sr Sr Ho O O Sr O O", "tags": "00111000011111000101011110011001010101110110101111110011011000000000001111222222211212111121222212111111212122222222212111122221112212121111211111111111111111111", "positions_angstrom": [[10.264, 2.8, 5.299], [2.263, 7.018, 6.843], [7.246, 7.46, 11.775], [6.067, 3.524, 16.301], [3.227, 6.757, 11.115], [3.798, 2.827, 8.088], [10.419, 5.594, 7.339], [8.931, 3.667, 5.808], [3.517, 6.931, 5.84], [6.628, 8.033, 13.148], [3.53, 3.279, 10.707], [4.348, 2.451, 9.584], [1.104, 4.505, 13.056], [6.335, 10.158, 10.656], [2.628, 7.058, 8.424], [5.298, 7.05, 7.664], [6.586, 6.3, 8.256], [9.187, 3.83, 14.036], [7.691, 7.498, 8.321], [8.941, 6.306, 10.314], [1.378, 5.684, 6.66], [9.587, 1.558, 10.99], [6.845, 0.365, 12.017], [7.349, 4.761, 11.941], [0.246, 0.454, 10.678], [4.754, 1.205, 6.147], [3.985, 2.627, 6.484], [4.063, 0.835, 9.778], [10.259, 2.855, 11.676], [5.816, 10.239, 8.117], [1.142, 0.468, 5.929], [5.881, 1.512, 12.574], [9.658, 3.0, 8.369], [5.877, 2.781, 9.883], [2.437, 2.69, 5.935], [2.931, 1.998, 15.016], [10.167, 6.987, 8.115], [7.48, 6.03, 11.038], [0.523, 1.979, 13.923], [8.38, 0.887, 11.817], [7.506, 3.908, 5.021], [4.28, 8.753, 9.774], [5.126, 10.139, 9.602], [3.308, 9.922, 7.239], [9.058, 2.233, 9.615], [5.055, 7.336, 6.077], [0.505, 9.621, 9.808], [9.06, 7.464, 9.178], [6.386, 5.861, 9.798], [4.684, 4.404, 16.214], [9.562, 8.869, 9.766], [3.85, 6.64, 12.69], [1.452, 8.335, 6.335], [1.031, 9.946, 8.336], [2.976, 7.832, 9.875], [0.677, 0.685, 16.082], [5.306, 8.948, 5.853], [2.723, 6.972, 13.837], [6.804, 9.678, 13.17], [5.923, 6.235, 5.211], [10.247, 4.506, 8.521], [1.723, 9.815, 6.914], [6.281, 4.722, 5.783], [6.855, 5.044, 7.272], [4.933, 3.802, 5.855], [8.547, 2.899, 7.19], [9.44, 5.187, 6.118], [0.447, 2.175, 7.784], [0.943, 2.064, 6.214], [4.836, 10.209, 6.812], [1.596, 1.126, 14.835], [10.474, 3.381, 13.242], [9.342, 5.71, 18.07], [2.364, 8.546, 15.044], [0.629, 6.704, 23.668], [0.624, 9.146, 23.73], [9.378, 2.758, 23.307], [2.374, 6.753, 21.71], [4.124, 6.703, 23.667], [2.376, 1.506, 21.726], [2.374, 7.999, 23.299], [4.083, 4.323, 18.419], [0.914, 8.18, 16.162], [9.375, 9.478, 21.916], [7.624, 8.175, 19.976], [5.877, 2.758, 23.307], [5.901, 0.393, 18.018], [5.892, 1.725, 19.626], [5.866, 5.655, 18.244], [2.307, 6.86, 19.634], [5.872, 6.757, 21.709], [2.451, 3.119, 18.023], [0.628, 5.341, 22.191], [2.375, 4.224, 21.91], [7.626, 9.146, 23.732], [0.626, 3.903, 23.726], [7.588, 0.364, 20.108], [9.375, 8.002, 23.3], [7.585, 2.902, 19.871], [3.962, 8.075, 19.407], [0.787, 8.082, 19.316], [0.631, 5.599, 20.009], [4.179, 2.834, 19.801], [9.44, 7.1, 19.521], [4.126, 10.593, 22.208], [0.658, 2.838, 19.719], [9.378, 6.754, 21.713], [0.666, 4.302, 18.193], [7.627, 10.594, 22.21], [5.877, 4.229, 21.912], [7.627, 1.461, 23.684], [2.376, 2.756, 23.308], [0.626, 10.593, 22.208], [9.379, 4.224, 21.908], [7.629, 5.34, 22.189], [0.629, 1.459, 23.684], [4.124, 9.144, 23.728], [9.403, 1.739, 19.601], [4.127, 1.458, 23.683], [2.502, 5.682, 17.998], [4.104, 5.58, 20.084], [3.938, 8.942, 16.202], [9.331, 3.179, 18.081], [5.877, 9.482, 21.92], [7.629, 3.903, 23.722], [5.876, 1.51, 21.726], [5.875, 8.0, 23.299], [5.944, 3.109, 17.931], [7.605, 9.591, 18.516], [6.03, 8.346, 17.965], [4.125, 5.34, 22.191], [2.375, 9.479, 21.917], [7.652, 5.683, 20.074], [9.377, 1.505, 21.727], [9.097, 8.397, 17.933], [7.624, 6.706, 23.662], [4.237, 0.298, 20.043], [2.341, 1.636, 19.534], [0.505, 4.344, 16.25], [7.371, 4.528, 16.366], [4.125, 3.901, 23.724], [7.722, 4.423, 18.499], [4.268, 9.674, 18.226], [5.886, 7.046, 19.642], [9.043, 0.526, 17.968], [6.366, 2.271, 15.397], [5.573, 6.819, 16.088], [4.982, 7.794, 13.025], [1.626, 4.582, 10.786], [2.549, 4.374, 15.002], [2.524, 10.646, 18.112], [2.147, 10.242, 14.086], [0.415, 9.736, 17.761], [9.316, 5.894, 15.417], [4.85, 0.635, 14.654], [5.581, 3.57, 11.86], [1.646, 8.622, 10.404], [7.218, 7.398, 14.481], [9.136, 2.19, 15.837], [4.349, 5.146, 12.9], [0.553, 0.372, 19.963]]}, "notes_on_the_results": {"known_limit": "Where our DFT code holds a lanthanide's 4f shell in the core, it uses pslibrary's PAW files with an added f projector. That projector was set by agreement with VASP, so a repeat in VASP isn't wholly independent. "}, "run_times": ["melt and quench of 2 cells with the learned potential PET-MAD, 64 runs (161 atoms): 2,515 to 6,656 s each on 4 vCPUs (AMD EPYC, Intel Xeon).", "r²SCAN relaxation in our DFT code, 128 runs (161 atoms): 128 to 1,848 s each on 16 vCPUs (AMD EPYC, Intel Xeon).", "HSE06 single point in our DFT code, 4 runs (161 atoms): 502 to 836 s each on 16 vCPUs (AMD EPYC, Intel Xeon)."]}